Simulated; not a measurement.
{"material": "amorphous Si₀.₉Nb₀.₁O₂.₀₅ on 4H-SiC", "family": "amorphous insulators on GaN and silicon carbide", "design": {"channel": "4H-SiC", "host": "Si", "guest": "Nb", "share": 0.1, "nitrogen": 0}, "what": "one periodic stack of amorphous Si₀.₉Nb₀.₁O₂.₀₅ and 4H-SiC(0001), with two interfaces", "formula": "Nb4C120H24O84Si151", "method": "Quenched from the melt with the learned potential PET-MAD, and partly relaxed in r²SCAN with the channel's inner planes held. The barriers use this stack's line-up, HSE06 edges for the channel, and dielectric-dependent PBE0 edges for the vibrating glass. The channel is two mirrored halves, whose backs are capped with hydrogen and face each other across a gap.", "check_against_measurements": {"summary": "Barriers for holes were compared with 18 photoemission values from three groups, mostly of simple oxides on GaN. A change of insulator within one group's values was 0.63 eV off, against 1.03 eV for predicting no change, but among the metal oxides alone it was hardly better than predicting no change. Barriers for electrons failed the same check (1.6 eV off, no better than no change), and oxynitrides, the interface's own dipole and the other properties are unchecked.", "properties": {"barrier for holes": {"bar": "missed, with an error in a change of 0.63 eV, where 0.5 was allowed and predicting no change gives 1.03", "least_change_taken_as_resolved": "0.65 eV"}}, "failed": {"barrier for electrons": "an error in a change of 1.63 eV, against a bar of 0.50 and 1.60 for predicting no change"}}, "known_limit": "Against 12 measured cases on GaN and SiC, ten of this method's conduction edges were within about 0.8 eV, as often high as low. MgO's was about 3 eV too low, and that of an oxide of Al and Ti 1.5 eV too high. So a change in the barrier for electrons between insulators was no better than predicting none.", "caveats": ["By our own rule, a cell is partly crystallised if its cations' strongest Bragg peak is over half a perfect crystal's. Glassy ones have 0.15 to 0.4 of it, and some lie between.", "The hybrid's gaps of these glasses can miss those of real films by about 2 eV either way. Silica's is 9.9 eV against a measured 8.9 (Afanas'ev and Stesmans, 2000), and MgO's barriers on GaN are 2.3 eV for holes and 0.1 for electrons, against a measured 1.2 and 2.8 (Supardan and colleagues, 2019)."], "against_photoemission": "This very pair wasn't compared. In the check's SiO₂ on 4H-SiC, the insulator's conduction edge over the channel's valence edge is 0.13 eV above one group's measured value, and the barrier for holes is 0.88 eV above one group's measured value. This design may miss by another amount.", "quench_ps": 13.8, "partly_crystallised": false, "strongest_bragg_peak_of_the_cations": 0.249, "barriers_ev": {"electrons": 0.714, "holes": 4.756}, "r2scan_gap_at_one_k_point_ev": 0.926, "largest_force_left_ev_angstrom": 0.082, "structure_from_learned_potential": {"lattice_angstrom": [[9.228, 5.328, 0.0], [-9.228, 5.328, 0.0], [0.0, 0.0, 47.397]], "sites_fractional": [["Si", 0.0054, 0.5025, 0.5781], ["Si", 0.1641, 0.8368, 0.5788], ["Si", 0.0021, 0.0015, 0.5793], ["Si", 0.1826, 0.3473, 0.5797], ["Si", 0.3395, 0.6689, 0.5778], ["Si", 0.3435, 0.1749, 0.5802], ["Si", 0.505, 0.5048, 0.5756], ["Si", 0.6717, 0.8377, 0.5777], ["Si", 0.5011, 0.0005, 0.577], ["Si", 0.6685, 0.3381, 0.5774], ["Si", 0.8378, 0.6711, 0.5763], ["Si", 0.8388, 0.1771, 0.5796], ["C", 0.1711, 0.6717, 0.5662], ["C", 0.334, 0.0036, 0.5659], ["C", 0.1725, 0.1716, 0.5678], ["C", 0.3396, 0.5061, 0.5629], ["C", 0.504, 0.8357, 0.5644], ["C", 0.5034, 0.3367, 0.5639], ["C", 0.6716, 0.6716, 0.564], ["C", 0.8381, 0.008, 0.5662], ["C", 0.6698, 0.1703, 0.5653], ["C", 0.8376, 0.5021, 0.5649], ["C", 0.0025, 0.8385, 0.5637], ["C", 0.0082, 0.3374, 0.5656], ["Si", 0.1673, 0.6675, 0.5256], ["Si", 0.3328, 0.0008, 0.5256], ["Si", 0.1678, 0.1675, 0.5263], ["Si", 0.3337, 0.5007, 0.5243], ["Si", 0.5005, 0.8333, 0.5249], ["Si", 0.5, 0.3332, 0.5247], ["Si", 0.6673, 0.6677, 0.5246], ["Si", 0.8344, 0.0019, 0.5256], ["Si", 0.6675, 0.1673, 0.5252], ["Si", 0.834, 0.5, 0.525], ["Si", 0.0006, 0.8346, 0.5247], ["Si", 0.0017, 0.3337, 0.5256], ["C", 0.1667, 0.5, 0.5119], ["C", 0.3333, 0.8333, 0.5119], ["C", 0.1667, 1.0, 0.5119], ["C", 0.3333, 0.3333, 0.5119], ["C", 0.5, 0.6667, 0.5119], ["C", 0.5, 0.1667, 0.5119], ["C", 0.6667, 0.5, 0.5119], ["C", 0.8333, 0.8333, 0.5119], ["C", 0.6667, 1.0, 0.5119], ["C", 0.8333, 0.3333, 0.5119], ["C", 0.0, 0.6667, 0.5119], ["C", 0.0, 0.1667, 0.5119], ["Si", 0.1667, 0.5, 0.4719], ["Si", 0.3333, 0.8333, 0.4719], ["Si", 0.1667, 1.0, 0.4719], ["Si", 0.3333, 0.3333, 0.4719], ["Si", 0.5, 0.6667, 0.4719], ["Si", 0.5, 0.1667, 0.4719], ["Si", 0.6667, 0.5, 0.4719], ["Si", 0.8333, 0.8333, 0.4719], ["Si", 0.6667, 1.0, 0.4719], ["Si", 0.8333, 0.3333, 0.4719], ["Si", 0.0, 0.6667, 0.4719], ["Si", 0.0, 0.1667, 0.4719], ["C", 0.1667, 0.6667, 0.4586], ["C", 0.3333, 0.0, 0.4586], ["C", 0.1667, 0.1667, 0.4586], ["C", 0.3333, 0.5, 0.4586], ["C", 0.5, 0.8333, 0.4586], ["C", 0.5, 0.3333, 0.4586], ["C", 0.6667, 0.6667, 0.4586], ["C", 0.8333, 0.0, 0.4586], ["C", 0.6667, 0.1667, 0.4586], ["C", 0.8333, 0.5, 0.4586], ["C", 0.0, 0.8333, 0.4586], ["C", 0.0, 0.3333, 0.4586], ["Si", 0.1667, 0.6667, 0.4188], ["Si", 0.3333, 0.0, 0.4188], ["Si", 0.1667, 0.1667, 0.4188], ["Si", 0.3333, 0.5, 0.4188], ["Si", 0.5, 0.8333, 0.4188], ["Si", 0.5, 0.3333, 0.4188], ["Si", 0.6667, 0.6667, 0.4188], ["Si", 0.8333, 0.0, 0.4188], ["Si", 0.6667, 0.1667, 0.4188], ["Si", 0.8333, 0.5, 0.4188], ["Si", 0.0, 0.8333, 0.4188], ["Si", 0.0, 0.3333, 0.4188], ["C", 1.0, 0.5, 0.4057], ["C", 0.1667, 0.8333, 0.4057], ["C", 0.0, 0.0, 0.4057], ["C", 0.1667, 0.3333, 0.4057], ["C", 0.3333, 0.6667, 0.4057], ["C", 0.3333, 0.1667, 0.4057], ["C", 0.5, 0.5, 0.4057], ["C", 0.6667, 0.8333, 0.4057], ["C", 0.5, 1.0, 0.4057], ["C", 0.6667, 0.3333, 0.4057], ["C", 0.8333, 0.6667, 0.4057], ["C", 0.8333, 0.1667, 0.4057], ["Si", 1.0, 0.5, 0.3657], ["Si", 0.1667, 0.8333, 0.3657], ["Si", 0.0, 0.0, 0.3657], ["Si", 0.1667, 0.3333, 0.3657], ["Si", 0.3333, 0.6667, 0.3657], ["Si", 0.3333, 0.1667, 0.3657], ["Si", 0.5, 0.5, 0.3657], ["Si", 0.6667, 0.8333, 0.3657], ["Si", 0.5, 1.0, 0.3657], ["Si", 0.6667, 0.3333, 0.3657], ["Si", 0.8333, 0.6667, 0.3657], ["Si", 0.8333, 0.1667, 0.3657], ["C", 0.1667, 0.6667, 0.3524], ["C", 0.3333, 0.0, 0.3524], ["C", 0.1667, 0.1667, 0.3524], ["C", 0.3333, 0.5, 0.3524], ["C", 0.5, 0.8333, 0.3524], ["C", 0.5, 0.3333, 0.3524], ["C", 0.6667, 0.6667, 0.3524], ["C", 0.8333, 0.0, 0.3524], ["C", 0.6667, 0.1667, 0.3524], ["C", 0.8333, 0.5, 0.3524], ["C", 0.0, 0.8333, 0.3524], ["C", 0.0, 0.3333, 0.3524], ["H", 0.1667, 0.6667, 0.3298], ["H", 0.3333, 0.0, 0.3298], ["H", 0.1667, 0.1667, 0.3298], ["H", 0.3333, 0.5, 0.3298], ["H", 0.5, 0.8333, 0.3298], ["H", 0.5, 0.3333, 0.3298], ["H", 0.6667, 0.6667, 0.3298], ["H", 0.8333, 0.0, 0.3298], ["H", 0.6667, 0.1667, 0.3298], ["H", 0.8333, 0.5, 0.3298], ["H", 0.0, 0.8333, 0.3298], ["H", 0.0, 0.3333, 0.3298], ["Si", 0.9935, 0.4951, 0.9983], ["Si", 0.1636, 0.8362, 1.0], ["Si", 0.0011, 0.0048, 0.9988], ["Si", 0.1691, 0.3285, 0.9991], ["Si", 0.3305, 0.6674, 0.9996], ["Si", 0.3284, 0.1655, 0.0027], ["Si", 0.497, 0.5035, 0.9994], ["Si", 0.6609, 0.838, 0.0006], ["Si", 0.4886, 0.0039, 0.9988], ["Si", 0.6646, 0.3324, 0.0005], ["Si", 0.8288, 0.6662, 0.9992], ["Si", 0.8295, 0.1665, 0.9996], ["C", 0.1608, 0.6646, 0.0114], ["C", 0.3275, 0.9996, 0.0152], ["C", 0.1633, 0.1653, 0.0151], ["C", 0.3306, 0.5002, 0.0129], ["C", 0.494, 0.8371, 0.013], ["C", 0.4988, 0.3363, 0.0124], ["C", 0.6638, 0.6694, 0.0128], ["C", 0.8319, 0.0013, 0.0122], ["C", 0.6619, 0.1647, 0.0133], ["C", 0.8312, 0.5006, 0.0131], ["C", 0.9952, 0.8338, 0.0122], ["C", 0.0002, 0.3323, 0.0121], ["Si", 0.1653, 0.6659, 0.0523], ["Si", 0.3325, 0.9995, 0.0538], ["Si", 0.1656, 0.1661, 0.0537], ["Si", 0.3328, 0.4999, 0.0528], ["Si", 0.4988, 0.8344, 0.0528], ["Si", 0.5002, 0.3344, 0.0529], ["Si", 0.6662, 0.6671, 0.0529], ["Si", 0.8335, 0.0006, 0.0527], ["Si", 0.6656, 0.1658, 0.0529], ["Si", 0.8334, 0.5003, 0.0529], ["Si", 0.9992, 0.8338, 0.0525], ["Si", 0.0004, 0.3333, 0.0524], ["C", 0.1667, 0.5, 0.0663], ["C", 0.3333, 0.8333, 0.0663], ["C", 0.1667, 1.0, 0.0663], ["C", 0.3333, 0.3333, 0.0663], ["C", 0.5, 0.6667, 0.0663], ["C", 0.5, 0.1667, 0.0663], ["C", 0.6667, 0.5, 0.0663], ["C", 0.8333, 0.8333, 0.0663], ["C", 0.6667, 1.0, 0.0663], ["C", 0.8333, 0.3333, 0.0663], ["C", 0.0, 0.6667, 0.0663], ["C", 0.0, 0.1667, 0.0663], ["Si", 0.1667, 0.5, 0.1062], ["Si", 0.3333, 0.8333, 0.1062], ["Si", 0.1667, 1.0, 0.1062], ["Si", 0.3333, 0.3333, 0.1062], ["Si", 0.5, 0.6667, 0.1062], ["Si", 0.5, 0.1667, 0.1062], ["Si", 0.6667, 0.5, 0.1062], ["Si", 0.8333, 0.8333, 0.1062], ["Si", 0.6667, 1.0, 0.1062], ["Si", 0.8333, 0.3333, 0.1062], ["Si", 0.0, 0.6667, 0.1062], ["Si", 0.0, 0.1667, 0.1062], ["C", 0.1667, 0.6667, 0.1196], ["C", 0.3333, 0.0, 0.1196], ["C", 0.1667, 0.1667, 0.1196], ["C", 0.3333, 0.5, 0.1196], ["C", 0.5, 0.8333, 0.1196], ["C", 0.5, 0.3333, 0.1196], ["C", 0.6667, 0.6667, 0.1196], ["C", 0.8333, 0.0, 0.1196], ["C", 0.6667, 0.1667, 0.1196], ["C", 0.8333, 0.5, 0.1196], ["C", 0.0, 0.8333, 0.1196], ["C", 0.0, 0.3333, 0.1196], ["Si", 0.1667, 0.6667, 0.1594], ["Si", 0.3333, 0.0, 0.1594], ["Si", 0.1667, 0.1667, 0.1594], ["Si", 0.3333, 0.5, 0.1594], ["Si", 0.5, 0.8333, 0.1594], ["Si", 0.5, 0.3333, 0.1594], ["Si", 0.6667, 0.6667, 0.1594], ["Si", 0.8333, 0.0, 0.1594], ["Si", 0.6667, 0.1667, 0.1594], ["Si", 0.8333, 0.5, 0.1594], ["Si", 0.0, 0.8333, 0.1594], ["Si", 0.0, 0.3333, 0.1594], ["C", 1.0, 0.5, 0.1725], ["C", 0.1667, 0.8333, 0.1725], ["C", 0.0, 0.0, 0.1725], ["C", 0.1667, 0.3333, 0.1725], ["C", 0.3333, 0.6667, 0.1725], ["C", 0.3333, 0.1667, 0.1725], ["C", 0.5, 0.5, 0.1725], ["C", 0.6667, 0.8333, 0.1725], ["C", 0.5, 1.0, 0.1725], ["C", 0.6667, 0.3333, 0.1725], ["C", 0.8333, 0.6667, 0.1725], ["C", 0.8333, 0.1667, 0.1725], ["Si", 1.0, 0.5, 0.2125], ["Si", 0.1667, 0.8333, 0.2125], ["Si", 0.0, 0.0, 0.2125], ["Si", 0.1667, 0.3333, 0.2125], ["Si", 0.3333, 0.6667, 0.2125], ["Si", 0.3333, 0.1667, 0.2125], ["Si", 0.5, 0.5, 0.2125], ["Si", 0.6667, 0.8333, 0.2125], ["Si", 0.5, 1.0, 0.2125], ["Si", 0.6667, 0.3333, 0.2125], ["Si", 0.8333, 0.6667, 0.2125], ["Si", 0.8333, 0.1667, 0.2125], ["C", 0.1667, 0.6667, 0.2258], ["C", 0.3333, 0.0, 0.2258], ["C", 0.1667, 0.1667, 0.2258], ["C", 0.3333, 0.5, 0.2258], ["C", 0.5, 0.8333, 0.2258], ["C", 0.5, 0.3333, 0.2258], ["C", 0.6667, 0.6667, 0.2258], ["C", 0.8333, 0.0, 0.2258], ["C", 0.6667, 0.1667, 0.2258], ["C", 0.8333, 0.5, 0.2258], ["C", 0.0, 0.8333, 0.2258], ["C", 0.0, 0.3333, 0.2258], ["H", 0.1667, 0.6667, 0.2484], ["H", 0.3333, 0.0, 0.2484], ["H", 0.1667, 0.1667, 0.2484], ["H", 0.3333, 0.5, 0.2484], ["H", 0.5, 0.8333, 0.2484], ["H", 0.5, 0.3333, 0.2484], ["H", 0.6667, 0.6667, 0.2484], ["H", 0.8333, 0.0, 0.2484], ["H", 0.6667, 0.1667, 0.2484], ["H", 0.8333, 0.5, 0.2484], ["H", 0.0, 0.8333, 0.2484], ["H", 0.0, 0.3333, 0.2484], ["O", 0.9027, 0.857, 0.7131], ["O", 0.839, 0.3987, 0.6565], ["O", 0.8779, 0.7238, 0.8584], ["O", 0.899, 0.9302, 0.7656], ["O", 0.5154, 0.6628, 0.6505], ["O", 0.06, 0.8149, 0.7556], ["O", 0.6734, 0.894, 0.7988], ["O", 0.8232, 0.1804, 0.965], ["O", 0.3856, 0.8424, 0.8712], ["Si", 0.9548, 0.6797, 0.8829], ["Si", 0.2875, 0.8959, 0.8883], ["O", 0.9915, 0.9778, 0.614], ["O", 0.3686, 0.2205, 0.8368], ["O", 0.6812, 0.7124, 0.9237], ["O", 0.5485, 0.393, 0.6586], ["Nb", 0.5103, 0.6832, 0.9436], ["O", 0.3135, 0.1521, 0.9683], ["Si", 0.7337, 0.3886, 0.8984], ["Si", 0.3869, 0.5356, 0.6278], ["O", 0.4567, 0.0172, 0.9653], ["O", 0.6134, 0.9518, 0.6548], ["O", 0.3677, 0.3145, 0.8873], ["Nb", 0.1647, 0.1271, 0.8305], ["Si", 0.588, 0.7363, 0.8146], ["Si", 0.8559, 0.1588, 0.7346], ["O", 0.1421, 0.0681, 0.7323], ["O", 0.6582, 0.3403, 0.6119], ["O", 0.7226, 0.0266, 0.7513], ["O", 0.1274, 0.7687, 0.8785], ["Si", 0.232, 0.2334, 0.7216], ["O", 0.5372, 0.7133, 0.8475], ["Si", 0.2091, 0.304, 0.8894], ["O", 0.9187, 0.5346, 0.7621], ["O", 0.8106, 0.8868, 0.6611], ["Si", 0.5439, 0.6898, 0.7221], ["O", 0.8873, 0.5353, 0.7057], ["O", 0.1899, 0.3065, 0.9657], ["O", 0.2253, 0.7802, 0.706], ["Si", 0.4558, 0.4157, 0.6825], ["O", 0.0118, 0.937, 0.8248], ["O", 0.2749, 0.3364, 0.7496], ["O", 0.4346, 0.6539, 0.7968], ["Si", 0.1685, 0.389, 0.675], ["O", 0.3769, 0.1964, 0.6148], ["O", 0.1948, 0.6998, 0.7849], ["Si", 0.4249, 0.2217, 0.8704], ["O", 0.8688, 0.0841, 0.7053], ["O", 0.1685, 0.4501, 0.7876], ["O", 0.4996, 0.524, 0.9644], ["Si", 0.1477, 0.31, 0.7718], ["O", 0.8463, 0.6804, 0.6103], ["Nb", 0.368, 0.6595, 0.8692], ["O", 0.3222, 0.048, 0.8739], ["O", 0.3484, 0.6688, 0.9653], ["Si", 0.8975, 0.5561, 0.6717], ["O", 0.151, 0.2064, 0.7972], ["Si", 0.8124, 0.9176, 0.6955], ["O", 0.3553, 0.6582, 0.6121], ["Si", 0.7311, 0.8959, 0.767], ["O", 0.3401, 0.8676, 0.6569], ["O", 0.0037, 0.4885, 0.6125], ["O", 0.8754, 0.5032, 0.8802], ["O", 0.1268, 0.226, 0.9176], ["Si", 0.9256, 0.3526, 0.6342], ["O", 0.9627, 0.465, 0.9637], ["Si", 0.0373, 0.6856, 0.7774], ["O", 0.1409, 0.2821, 0.701], ["O", 0.3719, 0.2713, 0.7022], ["O", 0.787, 0.2995, 0.9183], ["O", 0.0344, 0.3257, 0.6543], ["Si", 0.9305, 0.4693, 0.7321], ["O", 0.3255, 0.4162, 0.6604], ["Si", 0.4922, 0.9888, 0.6445], ["O", 0.6819, 0.8416, 0.6117], ["O", 0.3338, 0.911, 0.9204], ["O", 0.8213, 0.6582, 0.9648], ["O", 0.6406, 0.8259, 0.7019], ["O", 0.4917, 0.9881, 0.6107], ["O", 0.2467, 0.6138, 0.8348], ["O", 0.1348, 0.8333, 0.613], ["Si", 0.1648, 0.1562, 0.9468], ["O", 0.5273, 0.1481, 0.6539], ["Nb", 0.9788, 0.8218, 0.6369], ["O", 0.174, 0.8551, 0.966], ["Si", 0.2633, 0.6103, 0.8013], ["O", 0.9294, 0.7254, 0.9137], ["O", 0.6901, 0.48, 0.9192], ["Si", 0.3019, 0.9917, 0.9478], ["O", 0.0671, 0.6561, 0.6611], ["O", 0.9973, 0.2227, 0.755], ["O", 0.961, 0.6907, 0.8064], ["O", 0.5241, 0.5474, 0.705], ["Si", 0.8153, 0.3181, 0.9521], ["Si", 0.2383, 0.6382, 0.7131], ["O", 0.3881, 0.6757, 0.7281], ["O", 0.1211, 0.9127, 0.6681], ["Si", 0.0018, 0.915, 0.7417], ["Si", 0.8869, 0.7602, 0.8256], ["O", 0.5014, 0.5057, 0.6099], ["O", 0.8417, 0.2064, 0.6144], ["O", 0.2268, 0.3881, 0.6129], ["O", 0.432, 0.6797, 0.9074], ["O", 0.0199, 0.0302, 0.9646], ["O", 0.2247, 0.5541, 0.6838], ["O", 0.8321, 0.2947, 0.7291], ["O", 0.5947, 0.285, 0.8777], ["O", 0.8373, 0.6606, 0.6623], ["O", 0.231, 0.4597, 0.8807], ["Si", 0.647, 0.8262, 0.645], ["Si", 0.1929, 0.8119, 0.6738], ["O", 0.6797, 0.3273, 0.9662], ["O", 0.7216, 0.7, 0.814], ["O", 0.6432, 0.8419, 0.9661], ["O", 0.2159, 0.0558, 0.9273], ["Si", 0.7808, 0.6452, 0.9317], ["Si", 0.5255, 0.2722, 0.6345], ["O", 0.1168, 0.1983, 0.8611], ["O", 0.1025, 0.5202, 0.7312], ["O", 0.6331, 0.7371, 0.7518]]}, "structure_after_r2scan": {"lattice_angstrom": [[9.228, 5.328, 0.0], [-9.228, 5.328, 0.0], [0.0, 0.0, 47.397]], "sites_fractional": [["Si", 0.0038, 0.4983, 0.5784], ["Si", 0.1631, 0.8324, 0.5788], ["Si", 0.0013, 0.9988, 0.5795], ["Si", 0.1807, 0.3439, 0.5796], ["Si", 0.3389, 0.666, 0.5778], ["Si", 0.3427, 0.1714, 0.5801], ["Si", 0.5042, 0.5011, 0.5756], ["Si", 0.67, 0.834, 0.5776], ["Si", 0.5004, 0.9968, 0.5771], ["Si", 0.6674, 0.3339, 0.5774], ["Si", 0.836, 0.6678, 0.5762], ["Si", 0.8376, 0.1727, 0.5793], ["C", 0.1698, 0.6679, 0.5664], ["C", 0.3333, 0.0003, 0.5661], ["C", 0.1716, 0.1689, 0.5681], ["C", 0.3387, 0.5029, 0.5629], ["C", 0.5032, 0.8331, 0.5644], ["C", 0.5029, 0.3338, 0.564], ["C", 0.6702, 0.6686, 0.564], ["C", 0.837, 0.0042, 0.5664], ["C", 0.6686, 0.1668, 0.5653], ["C", 0.8367, 0.4993, 0.5652], ["C", 0.0018, 0.8356, 0.5639], ["C", 0.0069, 0.3342, 0.5655], ["Si", 0.1671, 0.6668, 0.5256], ["Si", 0.3326, 0.0001, 0.5256], ["Si", 0.1676, 0.167, 0.5262], ["Si", 0.3337, 0.5003, 0.5243], ["Si", 0.5004, 0.8328, 0.5248], ["Si", 0.5, 0.3328, 0.5247], ["Si", 0.6671, 0.6671, 0.5245], ["Si", 0.8342, 0.0012, 0.5256], ["Si", 0.6672, 0.1666, 0.5252], ["Si", 0.8338, 0.4995, 0.5251], ["Si", 0.0005, 0.8342, 0.5247], ["Si", 0.0015, 0.3332, 0.5255], ["C", 0.1667, 0.5, 0.5119], ["C", 0.3333, 0.8333, 0.5119], ["C", 0.1667, 1.0, 0.5119], ["C", 0.3333, 0.3333, 0.5119], ["C", 0.5, 0.6667, 0.5119], ["C", 0.5, 0.1667, 0.5119], ["C", 0.6667, 0.5, 0.5119], ["C", 0.8333, 0.8333, 0.5119], ["C", 0.6667, 1.0, 0.5119], ["C", 0.8333, 0.3333, 0.5119], ["C", 0.0, 0.6667, 0.5119], ["C", 0.0, 0.1667, 0.5119], ["Si", 0.1667, 0.5, 0.4719], ["Si", 0.3333, 0.8333, 0.4719], ["Si", 0.1667, 1.0, 0.4719], ["Si", 0.3333, 0.3333, 0.4719], ["Si", 0.5, 0.6667, 0.4719], ["Si", 0.5, 0.1667, 0.4719], ["Si", 0.6667, 0.5, 0.4719], ["Si", 0.8333, 0.8333, 0.4719], ["Si", 0.6667, 1.0, 0.4719], ["Si", 0.8333, 0.3333, 0.4719], ["Si", 0.0, 0.6667, 0.4719], ["Si", 0.0, 0.1667, 0.4719], ["C", 0.1667, 0.6667, 0.4586], ["C", 0.3333, 0.0, 0.4586], ["C", 0.1667, 0.1667, 0.4586], ["C", 0.3333, 0.5, 0.4586], ["C", 0.5, 0.8333, 0.4586], ["C", 0.5, 0.3333, 0.4586], ["C", 0.6667, 0.6667, 0.4586], ["C", 0.8333, 0.0, 0.4586], ["C", 0.6667, 0.1667, 0.4586], ["C", 0.8333, 0.5, 0.4586], ["C", 0.0, 0.8333, 0.4586], ["C", 0.0, 0.3333, 0.4586], ["Si", 0.1667, 0.6667, 0.4188], ["Si", 0.3333, 0.0, 0.4188], ["Si", 0.1667, 0.1667, 0.4188], ["Si", 0.3333, 0.5, 0.4188], ["Si", 0.5, 0.8333, 0.4188], ["Si", 0.5, 0.3333, 0.4188], ["Si", 0.6667, 0.6667, 0.4188], ["Si", 0.8333, 0.0, 0.4188], ["Si", 0.6667, 0.1667, 0.4188], ["Si", 0.8333, 0.5, 0.4188], ["Si", 0.0, 0.8333, 0.4188], ["Si", 0.0, 0.3333, 0.4188], ["C", 1.0, 0.5, 0.4057], ["C", 0.1667, 0.8333, 0.4057], ["C", 0.0, 0.0, 0.4057], ["C", 0.1667, 0.3333, 0.4057], ["C", 0.3333, 0.6667, 0.4057], ["C", 0.3333, 0.1667, 0.4057], ["C", 0.5, 0.5, 0.4057], ["C", 0.6667, 0.8333, 0.4057], ["C", 0.5, 1.0, 0.4057], ["C", 0.6667, 0.3333, 0.4057], ["C", 0.8333, 0.6667, 0.4057], ["C", 0.8333, 0.1667, 0.4057], ["Si", 1.0, 0.5, 0.3657], ["Si", 0.1667, 0.8333, 0.3657], ["Si", 0.0, 0.0, 0.3657], ["Si", 0.1667, 0.3333, 0.3657], ["Si", 0.3333, 0.6667, 0.3657], ["Si", 0.3333, 0.1667, 0.3657], ["Si", 0.5, 0.5, 0.3657], ["Si", 0.6667, 0.8333, 0.3657], ["Si", 0.5, 1.0, 0.3657], ["Si", 0.6667, 0.3333, 0.3657], ["Si", 0.8333, 0.6667, 0.3657], ["Si", 0.8333, 0.1667, 0.3657], ["C", 0.1667, 0.6667, 0.3524], ["C", 0.3333, 0.0, 0.3524], ["C", 0.1667, 0.1667, 0.3524], ["C", 0.3333, 0.5, 0.3524], ["C", 0.5, 0.8333, 0.3524], ["C", 0.5, 0.3333, 0.3524], ["C", 0.6667, 0.6667, 0.3524], ["C", 0.8333, 0.0, 0.3524], ["C", 0.6667, 0.1667, 0.3524], ["C", 0.8333, 0.5, 0.3524], ["C", 0.0, 0.8333, 0.3524], ["C", 0.0, 0.3333, 0.3524], ["H", 0.1667, 0.6667, 0.3298], ["H", 0.3333, 0.0, 0.3298], ["H", 0.1667, 0.1667, 0.3298], ["H", 0.3333, 0.5, 0.3298], ["H", 0.5, 0.8333, 0.3298], ["H", 0.5, 0.3333, 0.3298], ["H", 0.6667, 0.6667, 0.3298], ["H", 0.8333, 0.0, 0.3298], ["H", 0.6667, 0.1667, 0.3298], ["H", 0.8333, 0.5, 0.3298], ["H", 0.0, 0.8333, 0.3298], ["H", 0.0, 0.3333, 0.3298], ["Si", 0.9933, 0.4932, 0.999], ["Si", 0.1616, 0.83, 0.0011], ["Si", 0.0036, 0.0014, 0.9994], ["Si", 0.1629, 0.3242, 0.999], ["Si", 0.3302, 0.6635, 0.0], ["Si", 0.3304, 0.1713, 0.0023], ["Si", 0.4965, 0.4997, 0.0003], ["Si", 0.6609, 0.8346, 0.0006], ["Si", 0.4867, 0.9987, 0.9988], ["Si", 0.6647, 0.3305, 0.0005], ["Si", 0.8287, 0.6639, 0.9992], ["Si", 0.829, 0.1642, 0.9999], ["C", 0.1616, 0.6611, 0.0122], ["C", 0.3266, 0.9999, 0.0141], ["C", 0.1629, 0.1642, 0.0154], ["C", 0.3286, 0.4959, 0.0128], ["C", 0.494, 0.8344, 0.013], ["C", 0.5018, 0.336, 0.0133], ["C", 0.6639, 0.6673, 0.0128], ["C", 0.8324, 0.9989, 0.0118], ["C", 0.6598, 0.1611, 0.0129], ["C", 0.8308, 0.4992, 0.013], ["C", 0.9945, 0.83, 0.0126], ["C", 0.9977, 0.3302, 0.0127], ["Si", 0.1654, 0.6647, 0.0527], ["Si", 0.3322, 0.0, 0.0534], ["Si", 0.1655, 0.166, 0.0538], ["Si", 0.3321, 0.4988, 0.0528], ["Si", 0.4988, 0.834, 0.0529], ["Si", 0.5009, 0.3343, 0.0532], ["Si", 0.6663, 0.6667, 0.0529], ["Si", 0.8336, 0.0001, 0.0526], ["Si", 0.6649, 0.165, 0.0528], ["Si", 0.8332, 0.5001, 0.0529], ["Si", 0.9989, 0.8329, 0.0528], ["Si", 0.0, 0.3329, 0.0526], ["C", 0.1667, 0.5, 0.0663], ["C", 0.3333, 0.8333, 0.0663], ["C", 0.1667, 1.0, 0.0663], ["C", 0.3333, 0.3333, 0.0663], ["C", 0.5, 0.6667, 0.0663], ["C", 0.5, 0.1667, 0.0663], ["C", 0.6667, 0.5, 0.0663], ["C", 0.8333, 0.8333, 0.0663], ["C", 0.6667, 1.0, 0.0663], ["C", 0.8333, 0.3333, 0.0663], ["C", 0.0, 0.6667, 0.0663], ["C", 0.0, 0.1667, 0.0663], ["Si", 0.1667, 0.5, 0.1062], ["Si", 0.3333, 0.8333, 0.1062], ["Si", 0.1667, 1.0, 0.1062], ["Si", 0.3333, 0.3333, 0.1062], ["Si", 0.5, 0.6667, 0.1062], ["Si", 0.5, 0.1667, 0.1062], ["Si", 0.6667, 0.5, 0.1062], ["Si", 0.8333, 0.8333, 0.1062], ["Si", 0.6667, 1.0, 0.1062], ["Si", 0.8333, 0.3333, 0.1062], ["Si", 0.0, 0.6667, 0.1062], ["Si", 0.0, 0.1667, 0.1062], ["C", 0.1667, 0.6667, 0.1196], ["C", 0.3333, 0.0, 0.1196], ["C", 0.1667, 0.1667, 0.1196], ["C", 0.3333, 0.5, 0.1196], ["C", 0.5, 0.8333, 0.1196], ["C", 0.5, 0.3333, 0.1196], ["C", 0.6667, 0.6667, 0.1196], ["C", 0.8333, 0.0, 0.1196], ["C", 0.6667, 0.1667, 0.1196], ["C", 0.8333, 0.5, 0.1196], ["C", 0.0, 0.8333, 0.1196], ["C", 0.0, 0.3333, 0.1196], ["Si", 0.1667, 0.6667, 0.1594], ["Si", 0.3333, 0.0, 0.1594], ["Si", 0.1667, 0.1667, 0.1594], ["Si", 0.3333, 0.5, 0.1594], ["Si", 0.5, 0.8333, 0.1594], ["Si", 0.5, 0.3333, 0.1594], ["Si", 0.6667, 0.6667, 0.1594], ["Si", 0.8333, 0.0, 0.1594], ["Si", 0.6667, 0.1667, 0.1594], ["Si", 0.8333, 0.5, 0.1594], ["Si", 0.0, 0.8333, 0.1594], ["Si", 0.0, 0.3333, 0.1594], ["C", 1.0, 0.5, 0.1725], ["C", 0.1667, 0.8333, 0.1725], ["C", 0.0, 0.0, 0.1725], ["C", 0.1667, 0.3333, 0.1725], ["C", 0.3333, 0.6667, 0.1725], ["C", 0.3333, 0.1667, 0.1725], ["C", 0.5, 0.5, 0.1725], ["C", 0.6667, 0.8333, 0.1725], ["C", 0.5, 1.0, 0.1725], ["C", 0.6667, 0.3333, 0.1725], ["C", 0.8333, 0.6667, 0.1725], ["C", 0.8333, 0.1667, 0.1725], ["Si", 1.0, 0.5, 0.2125], ["Si", 0.1667, 0.8333, 0.2125], ["Si", 0.0, 0.0, 0.2125], ["Si", 0.1667, 0.3333, 0.2125], ["Si", 0.3333, 0.6667, 0.2125], ["Si", 0.3333, 0.1667, 0.2125], ["Si", 0.5, 0.5, 0.2125], ["Si", 0.6667, 0.8333, 0.2125], ["Si", 0.5, 1.0, 0.2125], ["Si", 0.6667, 0.3333, 0.2125], ["Si", 0.8333, 0.6667, 0.2125], ["Si", 0.8333, 0.1667, 0.2125], ["C", 0.1667, 0.6667, 0.2258], ["C", 0.3333, 0.0, 0.2258], ["C", 0.1667, 0.1667, 0.2258], ["C", 0.3333, 0.5, 0.2258], ["C", 0.5, 0.8333, 0.2258], ["C", 0.5, 0.3333, 0.2258], ["C", 0.6667, 0.6667, 0.2258], ["C", 0.8333, 0.0, 0.2258], ["C", 0.6667, 0.1667, 0.2258], ["C", 0.8333, 0.5, 0.2258], ["C", 0.0, 0.8333, 0.2258], ["C", 0.0, 0.3333, 0.2258], ["H", 0.1667, 0.6667, 0.2484], ["H", 0.3333, 0.0, 0.2484], ["H", 0.1667, 0.1667, 0.2484], ["H", 0.3333, 0.5, 0.2484], ["H", 0.5, 0.8333, 0.2484], ["H", 0.5, 0.3333, 0.2484], ["H", 0.6667, 0.6667, 0.2484], ["H", 0.8333, 0.0, 0.2484], ["H", 0.6667, 0.1667, 0.2484], ["H", 0.8333, 0.5, 0.2484], ["H", 0.0, 0.8333, 0.2484], ["H", 0.0, 0.3333, 0.2484], ["O", 0.8942, 0.8277, 0.7129], ["O", 0.8346, 0.382, 0.6566], ["O", 0.8649, 0.7032, 0.8574], ["O", 0.8954, 0.9035, 0.7652], ["O", 0.5086, 0.6504, 0.6509], ["O", 0.0545, 0.7875, 0.7555], ["O", 0.6705, 0.8669, 0.7991], ["O", 0.8227, 0.1776, 0.9652], ["O", 0.3637, 0.7943, 0.8695], ["Si", 0.9614, 0.6871, 0.8823], ["Si", 0.2933, 0.8713, 0.8879], ["O", 0.9918, 0.9753, 0.6145], ["O", 0.3659, 0.1611, 0.8384], ["O", 0.6797, 0.7062, 0.9234], ["O", 0.5498, 0.3807, 0.6587], ["Nb", 0.5078, 0.6719, 0.9441], ["O", 0.3313, 0.1981, 0.9688], ["Si", 0.7558, 0.3947, 0.8977], ["Si", 0.3834, 0.5279, 0.6272], ["O", 0.4489, 0.997, 0.9643], ["O", 0.6097, 0.9397, 0.6554], ["O", 0.3841, 0.2923, 0.8853], ["Nb", 0.1675, 0.0915, 0.8299], ["Si", 0.5829, 0.7062, 0.8137], ["Si", 0.8546, 0.1335, 0.7351], ["O", 0.1365, 0.0397, 0.7312], ["O", 0.6569, 0.3304, 0.6121], ["O", 0.7205, 0.0031, 0.752], ["O", 0.13, 0.7991, 0.8747], ["Si", 0.2265, 0.206, 0.7205], ["O", 0.535, 0.6803, 0.8466], ["Si", 0.2226, 0.2721, 0.8887], ["O", 0.913, 0.5064, 0.7621], ["O", 0.8029, 0.8669, 0.6611], ["Si", 0.5374, 0.666, 0.7225], ["O", 0.8751, 0.5101, 0.706], ["O", 0.1638, 0.2943, 0.9655], ["O", 0.2308, 0.7655, 0.7063], ["Si", 0.4501, 0.394, 0.6822], ["O", 0.006, 0.9089, 0.8227], ["O", 0.2719, 0.3051, 0.749], ["O", 0.4305, 0.6282, 0.7957], ["Si", 0.1683, 0.3706, 0.6749], ["O", 0.3752, 0.1893, 0.6149], ["O", 0.1894, 0.6721, 0.7849], ["Si", 0.4509, 0.2022, 0.8707], ["O", 0.8663, 0.0574, 0.706], ["O", 0.1657, 0.424, 0.7856], ["O", 0.5, 0.5188, 0.965], ["Si", 0.1478, 0.2814, 0.7717], ["O", 0.8412, 0.6761, 0.6105], ["Nb", 0.3639, 0.6198, 0.8686], ["O", 0.3907, 0.0414, 0.8816], ["O", 0.3496, 0.6642, 0.9654], ["Si", 0.8966, 0.5391, 0.672], ["O", 0.161, 0.1882, 0.7982], ["Si", 0.8056, 0.8912, 0.6956], ["O", 0.3552, 0.6536, 0.612], ["Si", 0.7279, 0.8704, 0.7672], ["O", 0.3368, 0.8513, 0.6564], ["O", 0.0014, 0.4808, 0.6129], ["O", 0.9046, 0.5132, 0.8815], ["O", 0.1523, 0.2059, 0.918], ["Si", 0.9255, 0.3424, 0.6341], ["O", 0.9646, 0.4638, 0.9642], ["Si", 0.0322, 0.6572, 0.7772], ["O", 0.1368, 0.2595, 0.7005], ["O", 0.3669, 0.2458, 0.7011], ["O", 0.7987, 0.3007, 0.9184], ["O", 0.0324, 0.315, 0.6548], ["Si", 0.9251, 0.4452, 0.7315], ["O", 0.3228, 0.3955, 0.6601], ["Si", 0.4884, 0.9761, 0.6445], ["O", 0.6769, 0.8328, 0.6118], ["O", 0.3041, 0.8422, 0.9204], ["O", 0.8232, 0.6574, 0.9645], ["O", 0.6341, 0.8022, 0.7023], ["O", 0.4912, 0.9801, 0.6108], ["O", 0.2396, 0.5741, 0.834], ["O", 0.1307, 0.8229, 0.6133], ["Si", 0.1811, 0.1506, 0.9496], ["O", 0.5212, 0.1345, 0.654], ["Nb", 0.9769, 0.8152, 0.6362], ["O", 0.1668, 0.8262, 0.967], ["Si", 0.2583, 0.5807, 0.8006], ["O", 0.9348, 0.7339, 0.9128], ["O", 0.7054, 0.4831, 0.9178], ["Si", 0.2941, 0.9393, 0.9464], ["O", 0.0697, 0.6286, 0.664], ["O", 0.9952, 0.1925, 0.7556], ["O", 0.9566, 0.6606, 0.8065], ["O", 0.5151, 0.5222, 0.7056], ["Si", 0.8193, 0.3175, 0.9525], ["Si", 0.2381, 0.6202, 0.7132], ["O", 0.384, 0.6548, 0.7297], ["O", 0.1159, 0.8887, 0.6683], ["Si", 0.9964, 0.887, 0.7411], ["Si", 0.88, 0.7326, 0.8242], ["O", 0.4989, 0.4984, 0.61], ["O", 0.8423, 0.1976, 0.6143], ["O", 0.2234, 0.3841, 0.6132], ["O", 0.4245, 0.6449, 0.9062], ["O", 0.0332, 0.0177, 0.9653], ["O", 0.2338, 0.536, 0.6846], ["O", 0.8323, 0.2699, 0.7294], ["O", 0.6257, 0.2954, 0.8747], ["O", 0.8444, 0.6487, 0.6621], ["O", 0.2311, 0.4191, 0.8783], ["Si", 0.6408, 0.8134, 0.6448], ["Si", 0.191, 0.791, 0.674], ["O", 0.6814, 0.3243, 0.966], ["O", 0.7161, 0.6693, 0.8117], ["O", 0.642, 0.8319, 0.966], ["O", 0.2369, 0.0379, 0.9315], ["Si", 0.7864, 0.6472, 0.9313], ["Si", 0.5238, 0.2605, 0.6343], ["O", 0.125, 0.1554, 0.862], ["O", 0.0976, 0.5013, 0.7301], ["O", 0.6297, 0.712, 0.7518]]}, "definitions": "The barrier for holes is the channel's valence edge less the insulator's, and that for electrons is the insulator's conduction edge less the channel's. By our own rule, the glass's valence edge passes over one filled level for every 20 anions, which in oxides usually puts it 0.2 to 0.7 eV under the highest, and with nitrogen can put it further. Its conduction edge passes over up to as many empty levels that are spread over fewer than ten atoms.", "run_times": ["r²SCAN and HSE06 on the channel's crystal (8 atoms): 8 s on 16 vCPUs (Intel Xeon).", "melt, quench and vibrations of the glass with PET-MAD, 6 runs (113 atoms): 2,603 to 3,051 s each on 4 vCPUs (AMD EPYC).", "r²SCAN relaxation of the glass in the DFT code, 6 runs (113 atoms): 96 to 999 s each on 16 vCPUs (AMD EPYC, Intel Xeon).", "levels of the glass in the DFT code, once with HSE06 and twice with dielectric-dependent PBE0, 6 runs (113 atoms): 192 to 512 s each on 16 vCPUs (AMD EPYC, Intel Xeon).", "melt and quench of the insulator on the channel with PET-MAD, 10 runs (287 atoms): 746 to 1,639 s each on 16 vCPUs (AMD EPYC, Intel Xeon).", "r²SCAN relaxation of the stack in the DFT code, 10 runs (383 atoms): 158 to 807 s each on 16 vCPUs (AMD EPYC, Intel Xeon)."]}